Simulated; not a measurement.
{"formula": "TiNbRhIr", "space_group": "I-4m2", "property": "Bader charges", "method": {"name": "r²SCAN, with Bader's analysis of the density", "program": "our DFT code", "known_error": "In our tests on over 100 crystals, our DFT code's and VASP's mean charges of an element differed by 0.01 e in the median, and by about 0.3 e at most, in perchlorates, where our DFT code's match a calculation with all the electrons."}, "notes": ["A Bader charge is not an oxidation state: in a salt it's usually smaller, and in an alloy it also counts how the atoms share the space.", "Our own script averages the atoms' charges, and gives any maximum of the density on a bond between two like atoms of a non-metal or metalloid to those atoms.", "Electrons between the atoms, as in an electride, count as an atom's unless the density has a maximum there.", "The values leave out spin–orbit coupling."], "caution": "The crystal's structure or ground state is in some doubt; see the notes after the results.", "structure": {"cell": {"a": 4.094, "c": 7.33}, "sites": [["Ti", "2a", 0, 0, 0], ["Nb", "2b", 0, 0, 0.5], ["Rh", "2c", 0, 0.5, 0.25], ["Ir", "2d", 0, 0.5, 0.75]], "relaxed_in": "r²SCAN", "starting_structure": "a calculated one from the Alexandria database"}, "values": {"mean_charges_e": {"Ti": 1.44, "Nb": 1.2, "Rh": -1.01, "Ir": -1.63}, "mean_basin_volumes_Å3": {"Ti": 9.4, "Nb": 13.2, "Rh": 17.7, "Ir": 21.1}}, "ground_state": {"method": "r²SCAN", "program": "our DFT code", "energy_above_hull_meV_per_atom": 93, "magnetic_order": "antiferromagnetic", "kind_of_order_is_decided_in_this_method": false}, "notes_on_the_results": {"notes": ["The remaining notes are on the crystal's structure and ground state.", "The magnetic order is undecided, since the lowest states are too close to rank with confidence. DFT often gives a metal weak moments that the real one lacks, so this one's may not be real."]}, "run_times": {"this_property": ["Our DFT code, r²SCAN single point with Bader charges (8 atoms, 1,728 k-points, spin-polarised): 54 s on 16 vCPUs (AMD EPYC)."]}}